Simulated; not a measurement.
{"formula": "Hf2PdH2", "space_group": "I4/mmm", "property": "relaxed structure and formation energy", "method": {"name": "r²SCAN", "program": "dft", "known_error": "On compounds other than oxides and halides in our tests, it missed measured formation enthalpies by 0.06 eV per atom and volumes by 1.6% on average. Its competing phases and elements may have used one too. Put on one zero, their energies agreed within 0.13 meV per atom in nine of ten, but about one magnetic run in fifty ended in another state."}, "notes": ["A learned potential took the relaxation's first steps, and DFT finished it. No distortion of lower symmetry was looked for, except any that an order of spins or orbitals brings, so the crystal may be unstable against one.", "The values with spin–orbit coupling rest on a further run, with no atom moved. All the others leave it out.", "The hull is built from a list of measured and predicted phases of these elements, in the same method. Most of those were relaxed by a learned potential and then loosely by DFT, which in a few left the potential's cell as it was.", "In our tests the cohesive energies of 22 transition metals missed by 0.4 eV per atom on average, and a compound carries its elements' errors in proportion.", "The states at the Fermi level are averaged over about 0.1 eV.", "The formation energy leaves out zero-point energy, which matters with so much hydrogen.", "The formation energy is relative to hcp Hf, fcc Pd (ferromagnetic in r²SCAN, unlike the real metal; the moments lower that metal by about 10 meV per Pd atom) and H₂ molecules.", "Our list of phases has no other structure of this formula, so none was compared."], "structure": {"cell": {"a": 3.201, "c": 12.17}, "sites": [["Hf", "4e", 0, 0, 0.3576], ["Pd", "2a", 0, 0, 0], ["H", "4d", 0, 0.5, 0.25]], "relaxed_in": "r²SCAN", "before_relaxation": {"source": "a calculated one from the Materials Project", "space_group": "I4/mmm", "cell": {"a": 3.241, "c": 12.062}, "sites": [["Hf", "4e", 0, 0, 0.3586], ["Pd", "2a", 0, 0, 0], ["H", "4d", 0, 0.5, 0.25]]}}, "values": {"formation_energy_eV_per_atom": -0.553, "energy_above_hull_meV_per_atom": 51, "cohesive_energy_eV_per_atom": 4.85, "band_gap_eV": 0.0, "states_at_fermi_level_per_eV_per_atom": 0.71, "unenhanced_sommerfeld_coefficient_mJ_per_K2_per_mol_of_atoms": 1.67, "density_g_per_cm3": 12.4, "volume_Å3_per_atom": 12.47, "magnetic_order": "none", "formation_energy_with_spin_orbit_eV_per_atom": -0.554, "band_gap_with_spin_orbit_eV": 0.0, "states_at_fermi_level_with_spin_orbit_per_eV_per_atom": 0.71, "dimensions_of_bonding": 3, "is_polar": false, "nearest_neighbours_Å": {"Hf–H": 2.07, "Hf–Pd": 2.85}, "neighbours": {"Hf": "4 H at 2.07 Å, 4 Pd at 2.85 Å and 9 Hf (4 at 3.20, 4 at 3.46 and 1 at 3.47 Å)", "Pd": "8 Hf at 2.85 Å and 4 Pd at 3.20 Å", "H": "4 Hf at 2.07 Å"}, "lowest_mixture_of_other_formulas": [{"formula": "Hf2H3", "space_group": "P4_2/mcm", "share_of_atoms": 0.667, "formation_energy_eV_per_atom": -0.518, "structure_is_by_analogy": true}, {"formula": "Hf3Pd5", "space_group": "P4/mmm", "share_of_atoms": 0.267, "formation_energy_eV_per_atom": -0.797, "structure_is_by_analogy": true}, {"formula": "HfPd", "space_group": "Cmcm", "share_of_atoms": 0.067, "formation_energy_eV_per_atom": -0.684, "structure_is_from": "the Materials Project"}], "energy_above_that_mixture_meV_per_atom": 51}, "notes_on_the_results": {"notes": ["Through its 4 H, Hf shares edges with 4 Hf, and corners with 4 Hf (Hf–H–Hf 101°). That count leaves out Pd.", "The relaxed crystal is itself among the listed phases, one from the Materials Project, and the Materials Project or the COD lists a sample in its space group.", "No lower state came from starting with parallel or opposed spins."]}, "run_times": {"relaxation_and_ground_state": ["r²SCAN single point, 9 runs: from 5 s (5 atoms, 512 k-points, light settings) to 17 s (10 atoms, 256 k-points, spin-polarised, light settings) on 4 vCPUs (AMD EPYC), summing to 87 s.", "r²SCAN single point (10 atoms, 288 k-points, spin-polarised, light settings): 11 s on 16 vCPUs (AMD EPYC).", "r²SCAN relaxation (5 atoms, 576 k-points, 7 steps): 11 s on 4 vCPUs (AMD EPYC).", "r²SCAN single point with band energies (5 atoms, 800 k-points, bands at 278 k-points): 10 s on 4 vCPUs (AMD EPYC).", "r²SCAN single point with density of states (5 atoms, 486 k-points, 3,888-point k-mesh for the density of states): 7 s on 4 vCPUs (AMD EPYC).", "r²SCAN+SOC single point with density of states (5 atoms, 486 k-points, 3,888-point k-mesh for the density of states): 18 s on 16 vCPUs (AMD EPYC).", "Together these used 15 vCPU-minutes."]}}